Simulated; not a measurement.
{"formula": "ZrPt9Sn2", "space_group": "P4/mmm", "property": "optical response and colour of a metal", "method": {"name": "r²SCAN", "program": "dft", "known_error": "In our tests on 21 metals, its reflectance near 633 nm missed the measured one by 4 percentage points in the median, but by 19 to 28 in copper, TiN and AuAl₂, and in an earlier test by 38 in VN."}, "notes": ["The spectrum is that of independent particles, without local fields or spin–orbit coupling. The free electrons' damping isn't calculated, but taken as 0.1 eV. The transitions between bands are smeared by 0.1 eV, and their lifetimes, which would smooth peaks and dips, are left out.", "A reflectance is a flat surface's at normal incidence, and the colour is that of its mirror reflection in daylight. They and ε are means over polarisations. The film is free-standing and has that mean ε, and the sunlight is AM1.5G. The sphere is far smaller than the wavelength, and a value for a range is a mean over photon energy. The dip is the lowest clear local minimum from 390 to 750 nm, and its place is only rough.", "The lowest plasmon is taken as the first energy at which ε₁ rises through zero with an ε₂ under 2, or under 5 if that zero is sharp. The strongest peak of energy loss can lie far higher. Over 8 eV ε₁ often grazes zero, so the plasmon can be many eV wide, and another zero could have counted. Its energy hasn't been tested against measurement."], "structure": {"cell": {"a": 4.022, "c": 12.093}, "sites": [["Zr", "1a", 0, 0, 0], ["Pt", "1c", 0.5, 0.5, 0], ["Pt", "2e", 0, 0.5, 0.5], ["Pt", "2h", 0.5, 0.5, 0.333], ["Pt", "4i", 0, 0.5, 0.1638], ["Sn", "2g", 0, 0, 0.3335]], "relaxed_in": "r²SCAN", "starting_structure": "a calculated one from the Alexandria database"}, "values": {"unscreened_plasma_energy_of_free_electrons_eV": 1.99, "least_unscreened_plasma_energy_over_polarisations_eV": 1.75, "polarisation_of_plasmon_and_onset": "across c", "lowest_plasmon_eV": 22.78, "interband_onset_eV": null, "reflectance_percent": {"450 nm": 60, "550 nm": 61, "633 nm": 60, "650 nm": 58}, "permittivity_at_633_nm": {"ε1": 21, "ε2": 38}, "dip_in_reflectance": {"wavelength_nm": 720, "reflectance_percent": 55}, "interband_ε2": {"0.5 eV": 18, "0.75 eV": 20, "1 eV": 28, "1.25 eV": 37, "1.5 eV": 34, "2 eV": 40, "3 eV": 20, "5 eV": 8.8}, "colour_CIELAB": {"L*": 82, "a*": -1, "b*": 1, "C*": 1}, "sunlight_absorbed_by_an_opaque_piece_percent": 42, "daylight_through_a_10_nm_film_percent": 11, "width_of_hyperbolic_range_eV": 0.0, "absorption_of_a_small_sphere_in_water_um2_per_um3": {"400 to 700 nm": 8.8, "700 to 1350 nm": 2.5}, "mean_interband_ε2_from_800_to_2500_nm": 28}, "ground_state": {"method": "r²SCAN", "program": "dft", "energy_above_hull_meV_per_atom": 0, "magnetic_order": "none"}, "notes_on_the_results": {"notes": ["The free electrons' plasma energy is 1.99 eV (2.1 across c and 1.7 along c). The plasmon is given for light polarised across c, where the crystal conducts best. That polarisation's ε₁ first rises through zero at 0.29 eV, but with an ε₂ of 27 that is too damped to count as a plasmon. The lowest zero that is sharp, or has little loss, is the plasmon at 22.78 eV.", "Up to 8 eV, the mean ε₂ of the transitions between bands has local peaks of 39 at 1.4 eV and 40 at 2.1 eV. For light polarised across c, the ε₂ of the transitions between bands is already over 1 at 0.3 eV, the lowest energy that is looked at, so no onset is given. A clear window, in which it stays under 1 just above the plasmon, is looked for only where the plasmon lies under 5 eV.", "The absorption of a small sphere of it in water has no strong, clear peak between 0.5 and 5 eV, but rises to 58 μm² per μm³ by 5 eV. The sphere's plasmon needs ε₁ near −3.5 and a small ε₂.", "From 5.87 eV to 6.23 eV, ε₁ is negative for one polarisation and positive for another, and that is the widest of several such stretches. But to count as hyperbolic it has to be larger in size than ε₂ in both, and no such range is 0.05 eV wide. Within that stretch it comes nearest at 6.08 eV, where ε is −0.65 + 7.6i across c and 0.37 + 7.6i along c."]}, "run_times": {"this_property": ["r²SCAN single point with independent-particle optics (12 atoms, 324 k-points, 162-point k-mesh for the optics, 212 bands, k·p interpolation between the k-points): 3.7 min on 4 vCPUs (AMD EPYC)."]}}